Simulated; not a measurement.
{"formula": "CuNO3", "space_group": "R-3c", "property": "phonon spectrum", "method": {"name": "harmonic phonons by finite displacements in r²SCAN", "program": "The DFT code for the forces and phonopy 4.13 for the interpolation, with our own scripts for the force constants and sums", "known_error": "In our tests of r²SCAN on insulators without moments, the highest optical frequency at Γ, without any longitudinal shift, was typically 1.3% from the measured one (91 crystals) and the entropy at 298 K 1.2% (62), with nine in ten within about 6 and 4%, but one soft polar mode was 30% too low."}, "notes": ["The force constants are from frozen waves at 4 distinct wavevectors, on a superlattice that is at least 9 Å across.", "The LO–TO splitting is from Born charges and ε∞ found by perturbation theory with r²SCAN.", "The optical frequencies at Γ are without the shift of the longitudinal modes.", "On a superlattice under 10 Å across the displacements may be off by 5% or more, since it has few of the long waves on which they rest.", "The sums over the modes are given whether or not the crystal survives to each temperature, and leave out anharmonicity and thermal expansion.", "An instability between the calculated wavevectors could be missed, as could a weak one to a uniform strain.", "The Debye temperature is that of a Debye spectrum with the same mean frequency, and can lie far from the usual one, which rests on the sound waves.", "The dispersion's lines are in the reciprocal axes of the conventional cell, and run from Γ up to the wave that doubles the primitive cell. A point with * is interpolated, which is least sure for the lowest branches, and can make a real mode imaginary. At ζ = 0 the longitudinal modes have their shift for that direction. On a superlattice under 10 Å across, a low mode with * can be off by half or more, as one was in our test of HfVGe.", "Wavevectors q are in the reciprocal axes of the conventional cell.", "The remaining notes are on the crystal's structure and ground state.", "r²SCAN binds monovalent Cu in oxides too weakly against divalent Cu and the metal, by about 0.1 eV for each Cu atom in our test against measurement. So it makes Cu₂O unstable against CuO and Cu, though the real one is stable.", "r²SCAN puts Cu's and Ag's filled d levels too high, so such a compound's gap is typically 0.8 to 1.5 eV too narrow, and can close."], "structure": {"cell": {"a": 4.684, "c": 15.66}, "sites": [["Cu", "6b", 0, 0, 0], ["N", "6a", 0, 0, 0.25], ["O", "18e", 0.2713, 0, 0.25]], "relaxed_in": "r²SCAN", "starting_structure": "a calculated one from the Open Quantum Materials Database"}, "values": {"has_imaginary_modes": false, "highest_frequency_cm-1": 1354, "optical_frequencies_at_gamma_cm-1": [108, 108, 108, 113, 113, 126, 126, 157, 214, 232, 232, 241, 241, 266, 288, 605, 618, 689, 689, 701, 701, 936, 970, 1270, 1270, 1275, 1275], "highest_longitudinal_frequency_at_gamma_cm-1": 1340, "frequencies_at_zone_boundary_cm-1": {"q = (0, 0, 3/2)": [61, 61, 61, 61, 124, 124, 129, 129, 129, 129, 182, 182, 237, 237, 237, 237, 275, 275, 613, 613, 695, 695, 695, 695, 953, 953, 1272, 1272, 1272, 1272], "q = (1/2, 0, 1/2)": [78, 78, 95, 95, 104, 104, 127, 127, 168, 168, 203, 203, 212, 212, 259, 259, 286, 286, 608, 608, 686, 686, 694, 694, 935, 935, 1293, 1293, 1340, 1340], "q = (0, 1/2, 1)": [83, 85, 97, 97, 98, 115, 130, 131, 153, 169, 173, 173, 230, 247, 253, 264, 280, 293, 608, 609, 686, 686, 693, 695, 928, 946, 1275, 1303, 1327, 1351]}, "dispersion_cm-1": {"(ζ, 0, 0)": {"ζ = 0": [0, 0, 0, 108, 108, 113, 113, 114, 126, 131, 157, 214, 232, 232, 241, 241, 266, 288, 605, 618, 689, 689, 701, 702, 936, 970, 1270, 1275, 1275, 1340], "ζ = 3/4*": [54, 68, 80, 106, 113, 125, 127, 143, 148, 168, 170, 174, 223, 227, 239, 266, 271, 277, 608, 612, 685, 692, 696, 697, 939, 949, 1271, 1295, 1312, 1320], "ζ = 3/2": [83, 85, 97, 97, 98, 115, 130, 131, 153, 169, 173, 173, 230, 247, 253, 264, 280, 293, 608, 609, 686, 686, 693, 695, 928, 946, 1275, 1303, 1327, 1351]}, "(ζ, ζ, 0)": {"ζ = 0": [0, 0, 0, 108, 108, 113, 113, 114, 126, 131, 157, 214, 232, 232, 241, 241, 266, 288, 605, 618, 689, 689, 701, 702, 936, 970, 1270, 1275, 1275, 1340], "ζ = 1/3*": [88, 89, 97, 99, 100, 111, 114, 121, 175, 190, 195, 199, 210, 221, 249, 268, 280, 290, 608, 608, 688, 688, 690, 690, 934, 934, 1296, 1299, 1338, 1341], "ζ = 1/2": [83, 85, 97, 97, 98, 115, 130, 131, 153, 169, 173, 173, 230, 247, 253, 264, 280, 293, 608, 609, 686, 686, 693, 695, 928, 946, 1275, 1303, 1327, 1351]}, "(0, 0, ζ)": {"ζ = 0": [0, 0, 0, 108, 108, 113, 113, 126, 126, 153, 157, 214, 232, 232, 241, 241, 268, 288, 609, 618, 689, 689, 701, 701, 936, 970, 1270, 1270, 1275, 1275], "ζ = 3/4*": [31, 31, 72, 90, 90, 119, 119, 132, 132, 150, 161, 205, 233, 233, 240, 240, 270, 284, 610, 616, 691, 691, 699, 699, 941, 965, 1271, 1271, 1274, 1274], "ζ = 3/2": [61, 61, 61, 61, 124, 124, 129, 129, 129, 129, 182, 182, 237, 237, 237, 237, 275, 275, 613, 613, 695, 695, 695, 695, 953, 953, 1272, 1272, 1272, 1272]}}, "density_of_states": {"bin_width_cm-1": 100, "percent_of_modes": [12, 26, 21, 0, 0, 0, 20, 0, 0, 7, 0, 0, 6, 7]}, "mean_frequency_cm-1": 470, "mean_frequency_by_element_cm-1": {"Cu": 114, "N": 846, "O": 464}, "debye_temperature_of_the_mean_frequency_K": 902, "widest_gap_cm-1": 312, "branch_groups": [{"branches": 18, "range_cm-1": [0, 293], "kinetic_energy_percent": {"O": 59, "Cu": 33}}, {"branches": 2, "range_cm-1": [605, 618], "kinetic_energy_percent": {"N": 73, "O": 27}}, {"branches": 4, "range_cm-1": [683, 702], "kinetic_energy_percent": {"O": 94}}, {"branches": 2, "range_cm-1": [928, 970], "kinetic_energy_percent": {"O": 100}}, {"branches": 4, "range_cm-1": [1266, 1354], "kinetic_energy_percent": {"N": 72, "O": 28}}], "zero_point_energy_meV_per_atom": 87.5, "vibrational_free_energy_meV_per_atom": {"50 K": 87, "100 K": 85, "200 K": 73, "298 K": 55, "600 K": -34, "1000 K": -204}, "vibrational_entropy_J_per_K_mol_atoms": {"50 K": 2.0, "100 K": 6.8, "200 K": 15.0, "298 K": 21.2, "600 K": 34.7, "1000 K": 46.2}, "isochoric_heat_capacity_J_per_K_mol_atoms": {"50 K": 4.3, "100 K": 9.5, "200 K": 14.2, "298 K": 16.9, "600 K": 21.4, "1000 K": 23.4}, "isochoric_specific_heat_at_298_K_J_per_g_K": 0.675, "mean_on_site_force_constant_N_per_m": {"Cu": 59, "N": 778, "O": 320}, "rms_displacement_along_one_axis_at_298_K_Å": {"Cu": 0.122, "N": 0.108, "O": 0.123}, "rms_displacement_along_one_axis_at_0_K_Å": {"Cu": 0.052, "N": 0.056, "O": 0.066}, "rms_displacement_by_axis_at_298_K_Å": {"Cu": {"c": 0.119, "perpendicular to c": 0.123}, "N": {"c": 0.119, "perpendicular to c": 0.102}, "O": {"c": 0.138, "perpendicular to c": 0.114}}}, "ground_state": {"method": "r²SCAN", "program": "dft", "energy_above_hull_meV_per_atom": 164, "magnetic_order": "none"}, "notes_on_the_results": {"notes": ["The zone's boundary is listed only where a wave doubles the cell. The softest mode there has 49% of its kinetic energy on Cu, 40% on O and 11% on N, and moves the atoms mostly perpendicular to c."]}, "run_times": {"this_property": ["r²SCAN single point (10 atoms, 784 k-points): 14 s on 4 vCPUs (AMD EPYC).", "r²SCAN single point, 30 runs: from 14 s (10 atoms, 784 k-points) to 36 s (20 atoms, 392 k-points) on 16 vCPUs (AMD EPYC), summing to 13 min.", "r²SCAN DFPT permittivity and Born charges with their ground state (10 atoms, 432 k-points, further k-points of its own for the field's response): 17 s on 16 vCPUs (AMD EPYC).", "phonopy, phonon spectrum and thermal properties from given force constants (10 atoms): 4 s on 4 vCPUs (AMD EPYC).", "phonopy, phonon density of states from given force constants (10 atoms): 3 s on 4 vCPUs (AMD EPYC).", "phonopy, phonon dispersion from given force constants (10 atoms): 2 s on 4 vCPUs (AMD EPYC).", "Together these used 3.6 vCPU-hours."]}}